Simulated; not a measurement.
{"material": "amorphous Sb₃₆As₁₄Se₅₀", "family": "infrared chalcogenide glasses", "design": {"base": "Se", "second": "Sb", "second_percent": 36, "third": "As", "third_percent": 14, "fourth": null, "fourth_percent": 0}, "nominal_atomic_percent": {"As": 14.0, "Sb": 36.0, "Se": 50.0}, "method": "One cell of this glass, which learned potentials quenched from the melt and DFT then relaxed. One cell's values scatter about the glass's. The melts were cooled under a load, which was chosen to bring six trial glasses near their measured densities. So fast a quench leaves more disorder than a real glass has, and the composition may really crystallise or unmix. VASP then calculated the cells in r²SCAN+rVV10 at one k-point, without spin. A cell counts as relaxed if no force is over 0.15 eV/Å. A learned potential proposes how the ions follow a strain or a field, and directions in which it slides are pinned. That can leave one cell's modulus a fifth too high. The moduli are Voigt's averages, an upper bound. Neighbours are counted within 0.4 Å of the sum of their covalent radii but not across four-membered rings, and their means are over the atoms. The mean bond length averages each kind of bond's median. The formation energy is from the elements' crystals and molecules, whose runs had their own cutoff and k-meshes, with no correction. The electrons' responses are plain r²SCAN's. The spectrum is of independent electrons on a finer mesh, with the empty bands raised by HSE06's shift. Tauc's line is fitted where α is 100,000 to 400,000 per cm. The index is at 1550 nm, from that spectrum alone. The index leaves out the defects' absorption, below the Tauc gap or under 0.25 eV in r²SCAN. A nearly gapless cell's index can be a fifth from the others'.", "check_against_measurements": {"summary": "Against measurements on chalcogenide films and glasses, this method's mean error, and its root-mean-square error in a change, were: density 3% low and 4% (32 cases, and 1 with no value); Young's modulus 14% low and 20% (32 cases); index 7% high and 11% (18 cases); dielectric constant κ 4% high and 24% (8 cases, and 2 with no value); Tauc gap 22% low and 29% (27 cases). Over amorphous materials of all sorts, they were 1% high and 2% for 50 bond lengths, and 1% high and 13% for 53 coordination numbers. Between like materials the Tauc gap did no better than predicting no change. There were too few cases to judge dielectric constant κ. No formation energy or thermal conductivity was compared.", "properties": {"density": {"bar": "met", "least_change_taken_as_resolved": "10%"}, "Young's modulus": {"bar": "missed, with an error in a change of 20%, against a bar of 13% and 44% for predicting no change", "least_change_taken_as_resolved": "22%"}, "refractive index": {"bar": "missed, with an error in a change of 11%, against a bar of 3.5% and 22% for predicting no change", "least_change_taken_as_resolved": "13%"}, "mean bond length": {"bar": "missed, with an error in a change of 2.7% among films, against a bar of 2% and 22% for predicting no change", "least_change_taken_as_resolved": "4%"}, "mean coordination number": {"bar": "missed, with an error in a change of 13% (15% among films), against a bar of 10% and 69% for predicting no change", "least_change_taken_as_resolved": "17%"}}, "failed": {"Tauc gap, between like materials": "an error in a change of 29%, against a bar of 9% and 24% for predicting no change"}}, "atoms_in_the_cell": {"As": 14, "Sb": 36, "Se": 50}, "density_g_per_cm3": 5.143, "youngs_modulus_gpa": 19.339, "mean_coordination": 2.62, "mean_bond_length_angstrom": 2.629, "formation_energy_ev_per_atom": -0.121, "static_dielectric_constant": 27.049, "refractive_index": 3.412, "tauc_gap_ev": 1.221, "bulk_modulus_gpa": 16.204, "shear_modulus_gpa": 7.432, "electronic_dielectric_constant": 11.183, "hse06_gap_between_levels_at_gamma_ev": 1.313, "failures": [], "structure_from_the_learned_potential": {"cubic_cell_side_angstrom": 14.381, "positions_angstrom": {"As": [[11.982, 9.687, 10.888], [6.898, 3.801, 5.786], [1.75, 5.167, 0.347], [5.566, 5.917, 5.94], [9.735, 0.851, 8.606], [6.144, 0.874, 1.017], [7.916, 13.653, 9.186], [3.936, 4.13, 1.182], [6.767, 0.298, 11.079], [6.328, 7.216, 3.932], [12.048, 11.737, 12.23], [6.628, 2.111, 3.132], [11.698, 8.185, 12.754], [6.373, 2.837, 8.037]], "Sb": [[1.2, 6.508, 3.868], [7.677, 4.049, 1.542], [12.267, 3.069, 8.207], [14.07, 7.56, 13.936], [4.434, 9.159, 3.996], [5.173, 6.619, 0.924], [0.188, 9.155, 10.481], [9.246, 4.725, 6.453], [13.53, 1.818, 1.259], [12.106, 8.2, 3.694], [9.027, 11.396, 10.148], [5.966, 0.697, 6.367], [0.736, 2.805, 7.484], [7.054, 11.941, 3.341], [9.095, 0.984, 3.242], [8.092, 8.699, 5.365], [3.653, 5.025, 8.339], [11.271, 13.194, 1.054], [11.307, 4.322, 3.36], [10.753, 0.792, 11.078], [9.737, 8.593, 0.191], [10.437, 6.065, 11.531], [2.806, 2.018, 4.091], [0.476, 11.818, 0.344], [5.937, 7.182, 11.173], [5.987, 12.476, 12.473], [11.37, 7.181, 7.691], [0.002, 13.617, 5.263], [1.512, 1.134, 12.996], [4.005, 12.424, 1.377], [3.766, 4.256, 12.241], [10.749, 12.025, 4.814], [4.234, 0.356, 10.099], [2.906, 12.169, 6.688], [4.617, 9.082, 7.95], [13.013, 11.229, 7.633]], "Se": [[5.726, 10.423, 1.47], [3.526, 12.735, 11.639], [11.325, 6.891, 1.475], [6.606, 10.619, 10.758], [12.66, 0.259, 13.721], [6.979, 6.945, 7.579], [0.31, 2.489, 4.908], [1.893, 11.371, 2.462], [2.292, 3.777, 10.168], [4.187, 7.557, 13.05], [3.56, 7.355, 9.726], [6.336, 10.607, 5.779], [10.118, 3.147, 1.279], [8.572, 2.91, 9.068], [1.6, 0.836, 1.206], [0.079, 8.606, 2.728], [12.816, 2.318, 10.642], [0.287, 6.771, 11.508], [10.543, 10.539, 6.953], [12.547, 5.453, 9.206], [12.464, 0.086, 2.999], [14.159, 10.95, 5.34], [9.532, 7.553, 9.662], [12.002, 13.039, 10.207], [8.406, 6.752, 13.244], [7.99, 13.692, 1.197], [0.529, 3.563, 13.266], [12.58, 10.938, 1.285], [3.647, 4.453, 3.541], [13.016, 6.227, 5.138], [10.474, 2.627, 5.263], [13.681, 8.523, 7.965], [9.206, 10.144, 3.244], [5.053, 13.142, 7.94], [9.314, 5.877, 4.057], [1.11, 9.698, 13.35], [7.119, 2.514, 13.898], [12.176, 13.888, 6.554], [0.231, 4.805, 2.131], [1.13, 13.747, 7.67], [9.67, 11.709, 12.712], [4.048, 1.691, 12.765], [8.655, 13.561, 5.277], [3.749, 2.127, 6.519], [6.061, 4.577, 11.101], [1.411, 5.32, 7.09], [3.105, 8.123, 6.095], [4.711, 13.517, 3.597], [2.629, 10.677, 8.73], [3.058, 7.74, 1.995]]}}, "structure_relaxed_by_dft": {"cubic_cell_side_angstrom": 14.469, "positions_angstrom": {"As": [[11.9, 9.678, 11.109], [7.095, 3.871, 5.67], [1.526, 5.172, 0.274], [5.713, 5.983, 5.776], [9.738, 0.674, 8.666], [6.051, 1.06, 1.02], [7.856, 13.649, 9.246], [3.647, 3.943, 0.927], [6.786, 0.316, 11.13], [6.505, 7.301, 3.756], [11.638, 11.693, 12.552], [6.69, 2.145, 3.224], [11.997, 8.01, 12.853], [6.385, 2.823, 7.859]], "Sb": [[1.1, 6.326, 3.93], [7.812, 4.199, 1.775], [12.457, 3.464, 8.429], [0.04, 8.037, 14.101], [4.457, 9.12, 3.906], [5.091, 6.302, 1.018], [0.106, 9.764, 10.683], [9.422, 4.701, 6.552], [13.541, 1.729, 0.879], [12.126, 8.099, 3.699], [8.74, 11.27, 10.191], [5.915, 0.617, 6.293], [0.802, 3.047, 7.664], [7.005, 12.01, 3.109], [9.115, 0.911, 3.188], [8.111, 8.835, 5.264], [3.803, 5.473, 8.434], [11.081, 13.024, 1.859], [11.434, 4.205, 3.453], [10.822, 0.811, 11.155], [9.907, 8.313, 0.101], [11.143, 5.744, 11.429], [2.543, 1.805, 4.088], [0.119, 12.213, 0.885], [6.654, 7.196, 11.673], [5.764, 12.664, 12.492], [11.728, 7.484, 7.909], [14.365, 13.743, 5.551], [1.354, 1.261, 12.762], [3.802, 12.538, 1.404], [4.117, 4.332, 12.269], [10.628, 11.943, 4.534], [4.254, 0.565, 10.127], [2.759, 12.416, 6.829], [4.738, 9.254, 7.95], [12.986, 11.254, 7.71]], "Se": [[5.495, 10.544, 1.336], [3.337, 13.023, 11.543], [11.577, 6.726, 1.438], [6.263, 10.722, 10.805], [13.087, 0.19, 13.391], [7.03, 7.118, 7.426], [0.251, 2.696, 5.121], [1.822, 11.518, 2.742], [2.466, 4.234, 10.285], [4.603, 7.542, 13.241], [3.842, 7.675, 9.841], [6.323, 10.76, 5.513], [10.162, 3.102, 1.356], [8.563, 2.787, 8.977], [1.639, 0.996, 0.864], [0.102, 8.562, 2.951], [13.045, 1.956, 10.443], [0.835, 7.487, 11.682], [10.798, 9.909, 7.146], [13.213, 5.618, 9.756], [12.935, 0.059, 2.862], [14.33, 11.084, 5.508], [9.787, 7.209, 9.851], [11.763, 12.927, 10.476], [8.497, 6.343, 13.525], [7.997, 14.076, 1.009], [0.475, 3.784, 13.042], [12.503, 10.794, 1.588], [3.609, 4.105, 3.329], [13.119, 6.184, 5.217], [10.561, 2.592, 5.403], [14.096, 8.677, 8.253], [9.155, 10.125, 2.99], [5.01, 13.243, 7.966], [9.548, 5.896, 4.141], [0.981, 10.437, 13.583], [6.919, 2.916, 14.158], [11.995, 13.771, 6.536], [0.076, 4.706, 2.107], [0.976, 13.899, 7.986], [9.219, 11.487, 12.755], [4.117, 1.743, 12.635], [8.571, 13.51, 5.115], [3.688, 2.0, 6.393], [6.332, 4.674, 10.973], [1.438, 5.552, 7.281], [3.296, 8.112, 6.106], [4.777, 13.658, 3.53], [2.627, 10.702, 8.699], [3.059, 7.599, 1.99]]}}, "run_times": ["melt and quench on a learned NEP in LAMMPS, and an anneal on PET-MAD-S 1.6, 6 runs (100 atoms): 778 to 1,919 s each on 4 vCPUs (AMD EPYC).", "r²SCAN+rVV10 relaxation in VASP, 6 runs (100 atoms): 791 to 2,071 s each on 16 vCPUs (AMD EPYC, Intel Xeon).", "r²SCAN response to a field in VASP, 4 runs (100 atoms): 1,607 to 2,689 s each on 16 vCPUs (AMD EPYC, Intel Xeon).", "r²SCAN+rVV10 force constants in VASP, 4 runs (100 atoms): 552 to 750 s each on 16 vCPUs (AMD EPYC).", "r²SCAN+rVV10 elastic constants in VASP, 6 runs (100 atoms): 671 to 828 s each on 16 vCPUs (AMD EPYC, Intel Xeon).", "HSE06 levels in VASP, 4 runs (100 atoms): 186 to 488 s each on 16 vCPUs (AMD EPYC, Intel Xeon).", "r²SCAN optical spectrum in VASP, 4 runs (100 atoms): 335 to 678 s each on 16 vCPUs (AMD EPYC, Intel Xeon)."]}